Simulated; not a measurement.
{"formula": "Y3MgAg3In2", "space_group": "Amm2", "property": "orbital make-up of the electronic states", "method": {"name": "r²SCAN, with Löwdin's projections of the states", "program": "our DFT code", "known_error": "In our tests on 61 crystals, our DFT code and VASP agreed within 0.05 eV on a centre and 1 point on a share nine times in ten, but another choice of orbitals often changes a share by 10 to 60% of itself, and typically moves a centre by 0.1 eV, or by 0.3 for an early metal's d and 0.7 for a metal's p."}, "notes": ["Our DFT code projects the states on free atoms' orbitals, made orthogonal by Löwdin's method, and our own script averages over energy, so counts and shares are approximate.", "A shell's centre is the mean energy of the middle 80% of its filled states, over all its element's atoms, and its marks are the means around their 10% and 90% points. Its count includes its share of the bonds, so a formally empty shell has one too.", "Energies are from the Fermi level, and states are counted down to −12 eV, or −17 for Y 4d, In 5s and In 5p. A shell may have gaps between its marks, so its centre is a mean and needn't be a level. Weight in a distant band can pull a mark far out, and the centre too.", "Densities of states are of both spins, and are converged to about 5%, except beside narrow peaks and in dips. Those at the Fermi level are averaged over about 0.1 eV, so beside a steep edge they take in its tail.", "The rest of the states lies in shells that aren't named, such as most elements' outer s, or in no orbital, as between the atoms. Most metals' empty p shells aren't projected on, so their neighbours' counts and shares take in part of that weight.", "The d shell of Y is wide enough to take in part of the neighbours' states, so its weight in the filled states and at the Fermi level can be too high.", "These states are calculated without spin–orbit coupling, which would split In 5p."], "values": {"filled_shells": {"Y 4d": {"electrons_per_atom": 2.1, "centre_eV": -1.83, "lower_mark_eV": -5.5, "upper_mark_eV": -0.2}, "Ag 4d": {"electrons_per_atom": 9.7, "centre_eV": -5.37, "lower_mark_eV": -5.7, "upper_mark_eV": -4.9}, "In 5s": {"electrons_per_atom": 1.3, "centre_eV": -5.81, "lower_mark_eV": -7.7, "upper_mark_eV": -2.2}, "In 5p": {"electrons_per_atom": 2.7, "centre_eV": -2.29, "lower_mark_eV": -5.6, "upper_mark_eV": -0.4}}, "states_at_the_fermi_level_per_eV_per_atom": 0.63, "mean_states_per_eV_per_atom_in_ranges_from_the_fermi_level": {"−1.5 to 0 eV": 0.58, "−0.3 to 0 eV": 0.66, "0 to 0.3 eV": 0.55, "0 to 1.5 eV": 0.56}, "shares_at_the_fermi_level_percent": {"Y 4d": 56, "In 5p": 19, "Ag 4d": 3, "In 5s": 1, "the rest": 21}, "states_at_the_fermi_level_per_eV_per_atom_of_its_element": {"Y 4d": 1.06, "Ag 4d": 0.051, "In 5s": 0.034, "In 5p": 0.53}}, "structure": {"cell": {"a": 4.103, "b": 13.32, "c": 7.667}, "sites": [["Y", "2a", 0, 0, 0], ["Y", "4d", 0, 0.2071, 0.3907], ["Mg", "2b", 0.5, 0, 0.3462], ["Ag", "2a", 0, 0, 0.5871], ["Ag", "4e", 0.5, 0.1636, 0.0958], ["In", "4e", 0.5, 0.1276, 0.7171]], "relaxed_in": "r²SCAN", "starting_structure": "a calculated one from the Open Quantum Materials Database"}, "ground_state": {"method": "r²SCAN", "program": "our DFT code", "energy_above_hull_meV_per_atom": 7, "magnetic_order": "none"}, "notes_on_the_results": {"notes": ["Within 1.5 eV of the Fermi level the density of states, per eV and atom and averaged over about 0.1 eV, is highest (0.89) at +1.45 eV. Within 1.5 eV of the Fermi level it is lowest (0.39) at −1.10 eV."]}, "run_times": {"this_property": ["Our DFT code, r²SCAN single point with density of states (9 atoms, 324 k-points, 1,600-point k-mesh for the density of states): 47 s on 16 vCPUs (AMD EPYC)."]}}